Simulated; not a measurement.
{"formula": "Sc2Ti4Zn3N3", "space_group": "C2/c", "property": "plasma frequency and Fermi velocity", "method": {"name": "r²SCAN", "program": "The DFT code and BoltzTraP2 26.3.1", "known_error": "In our tests on 28 metals, its plasma frequencies missed the measured ones by 13% in the median and were mostly too high, most of all in the magnets Fe and FeSn, at 1.7 and 2.6 times the measured."}, "notes": ["BoltzTraP2 interpolated the bands from 1469 irreducible k-points. The sums over the Fermi surface are at 300 K, without spin–orbit coupling. The plasma frequency is Drude's, unscreened. All electrons are taken to have one mean free path λ, which isn't calculated. Correlations that make electrons heavier are left out."], "values": {"plasma_frequency_eV": 2.53, "rms_fermi_velocity_1e5_m_per_s": 3.07, "resistivity_times_mean_free_path_1e-16_ohm_m2": 25.9, "lowest_plasma_frequency_eV": 1.46, "highest_plasma_frequency_eV": 2.96, "resistivity_times_mean_free_path_along_best_axis_1e-16_ohm_m2": 19.1, "resistivity_times_mean_free_path_along_worst_axis_1e-16_ohm_m2": 64.8}, "structure": {"cell": {"a": 9.149, "b": 5.288, "c": 13.816, "beta": 102.87}, "sites": [["Sc", "8f", 0.0461, 0.0813, 0.8948], ["Ti", "8f", 0.1093, 0.4105, 0.079], ["Ti", "8f", 0.2268, 0.419, 0.421], ["Zn", "4e", 0, 0.4397, 0.25], ["Zn", "8f", 0.2375, 0.1532, 0.2504], ["N", "4c", 0.25, 0.25, 0], ["N", "8f", 0.0835, 0.2505, 0.5001]], "relaxed_in": "r²SCAN", "starting_structure": "a calculated one from the Open Quantum Materials Database"}, "ground_state": {"method": "r²SCAN", "program": "dft", "energy_above_hull_meV_per_atom": 0, "magnetic_order": "none"}, "notes_on_the_results": {"notes": ["The plasma frequency is 2.96 eV at 6° from a, 2.88 along b and 1.46 at 6° from the normal to the ab plane, with a root mean square of 2.53. On their own k-mesh, these sums have 0.35 states per eV and atom at the Fermi level.", "The resistivity times λ is 19.1 × 10⁻¹⁶ Ω m² at 6° from a, 20.7 along b and 64.8 at 6° from the normal to the ab plane, with a harmonic mean of 25.9."]}, "run_times": {"this_property": ["r²SCAN single point with band energies, 7 runs (24 atoms, 160 k-points): from 27 s (bands at 70 k-points) to 2.2 min (bands at 1,469 k-points) on 16 vCPUs (AMD EPYC), summing to 7.9 min.", "BoltzTraP2, band interpolation and Boltzmann transport, 4 runs (24 atoms, 8 bands): from 3 s (70 irreducible k-points) to 10 s (1,469 irreducible k-points) on 4 vCPUs (AMD EPYC), summing to 19 s.", "Together these used 2.1 vCPU-hours."]}}